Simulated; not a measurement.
{"formula": "Mg4Ni3Sn8", "space_group": "P-4m2", "property": "relaxed structure and formation energy", "method": {"name": "r²SCAN", "program": "dft", "known_error": "On alloys and other crystals with few anions or none in our tests, it missed measured formation enthalpies by 0.05 eV per atom and volumes by 1.5% on average. Its competing phases and elements may have used any of our builds. Put on one zero, their energies agreed within 0.13 meV per atom in nine of ten, but about one magnetic run in fifty ended in another state."}, "notes": ["A learned potential took the relaxation's first steps, and DFT finished it. No distortion of lower symmetry was looked for, except any that an order of spins or orbitals brings, so the crystal may be unstable against one.", "The values with spin–orbit coupling rest on a further run, with no atom moved. All the others leave it out.", "The hull is built from a list of measured and predicted phases of these elements, in the same method. Most of those were relaxed by a learned potential and then loosely by DFT, which in a few left the potential's cell as it was.", "In our tests the cohesive energies of 22 transition metals missed by 0.4 eV per atom on average, and a compound carries its elements' errors in proportion.", "The states at the Fermi level are averaged over about 0.1 eV.", "A label such as Mg1 counts that element's sites, in the structure's order.", "The formation energy is relative to hcp Mg, ferromagnetic fcc Ni and grey Sn.", "Our list of phases has no other structure of this formula, so none was compared.", "r²SCAN puts grey tin, the reference for Sn, about 0.1 eV per atom too far below white tin, the metal (against the real difference in Mehl et al., arXiv:2010.07168). So a metal's formation energy can be about 0.1 eV too high for each Sn atom, as our fit to measured intermetallics also finds, with a wide scatter. That changes its energy above the hull only where elemental Sn is a competing phase."], "values": {"formation_energy_eV_per_atom": -0.088, "energy_above_hull_meV_per_atom": 103, "cohesive_energy_eV_per_atom": 3.21, "band_gap_eV": 0.0, "states_at_fermi_level_per_eV_per_atom": 0.48, "unenhanced_sommerfeld_coefficient_mJ_per_K2_per_mol_of_atoms": 1.13, "density_g_per_cm3": 6.29, "volume_Å3_per_atom": 21.54, "magnetic_order": "none", "formation_energy_with_spin_orbit_eV_per_atom": -0.086, "band_gap_with_spin_orbit_eV": 0.0, "states_at_fermi_level_with_spin_orbit_per_eV_per_atom": 0.48, "dimensions_of_bonding": 3, "is_polar": false, "nearest_neighbours_Å": {"Ni–Sn": 2.55, "Mg–Ni": 2.68, "Mg–Sn": 3.0}, "neighbours": {"Mg1": "4 Ni at 2.73 Å and 7 Sn (4 at 3.03, 2 at 3.16 and 1 at 3.19 Å)", "Mg2": "2 Ni at 2.68 Å (106° apart) and 7 Sn (1 at 3.00, 4 at 3.03 and 2 at 3.05 Å)", "Ni1 and Ni2": "4 Sn at 2.61 Å, 4 Mg at 2.73 Å and 4 Ni at 3.02 Å", "Ni3": "4 Sn at 2.55 Å and 4 Mg at 2.68 Å", "Sn1 and Sn2": "2 Mg at 3.05 to 3.16 Å and 6 Sn at 3.19 to 3.31 Å", "Sn3": "2 Ni at 2.55 Å (114° apart), 5 Mg (1 at 3.00 and 4 at 3.03 Å) and 2 Sn at 3.22 Å", "Sn4": "4 Ni at 2.61 Å, 5 Mg (4 at 3.03 and 1 at 3.19 Å) and 2 Sn at 3.31 Å"}, "lowest_mixture_of_other_formulas": [{"formula": "MgNiSn", "space_group": "Pnma", "share_of_atoms": 0.6, "formation_energy_eV_per_atom": -0.274, "structure_is_from": "Alexandria"}, {"formula": "Sn", "share_of_atoms": 0.3}, {"formula": "Mg2Sn", "space_group": "Fm-3m", "share_of_atoms": 0.1, "formation_energy_eV_per_atom": -0.26, "structure_is_from": "the Materials Project"}], "energy_above_that_mixture_meV_per_atom": 103}, "structure": {"cell": {"a": 4.27, "c": 17.716}, "sites": [["Mg", "2g", 0, 0.5, 0.0959], ["Mg", "2g", 0, 0.5, 0.5912], ["Ni", "1a", 0, 0, 0], ["Ni", "1b", 0.5, 0.5, 0], ["Ni", "1c", 0.5, 0.5, 0.5], ["Sn", "2e", 0, 0, 0.2855], ["Sn", "2f", 0.5, 0.5, 0.2275], ["Sn", "2g", 0, 0.5, 0.4217], ["Sn", "2g", 0, 0.5, 0.9156]], "relaxed_in": "r²SCAN", "before_relaxation": {"source": "a calculated one from the Alexandria database", "space_group": "P-4m2", "cell": {"a": 4.33, "c": 17.601}, "sites": [["Mg", "2g", 0, 0.5, 0.097], ["Mg", "2g", 0, 0.5, 0.5938], ["Ni", "1a", 0, 0, 0], ["Ni", "1b", 0.5, 0.5, 0], ["Ni", "1c", 0.5, 0.5, 0.5], ["Sn", "2e", 0, 0, 0.2791], ["Sn", "2f", 0.5, 0.5, 0.2318], ["Sn", "2g", 0, 0.5, 0.4207], ["Sn", "2g", 0, 0.5, 0.9135]]}}, "notes_on_the_results": {"notes": ["No lower state came from starting with parallel or opposed spins."]}, "run_times": {"relaxation_and_ground_state": ["The learned potential PET-OMat, first guess at the structure, which DFT may not use (15 atoms): 10 s on 4 vCPUs (AMD EPYC).", "r²SCAN single point, 9 runs (15 atoms): from 16 s (128 k-points, light settings) to 61 s (32 k-points, spin-polarised) on 4 vCPUs (Intel Xeon), summing to 5.4 min.", "r²SCAN single point, 3 runs (30 atoms, spin-polarised, light settings): from 49 s (50 k-points) to 57 s (64 k-points) on 16 vCPUs, summing to 2.6 min.", "r²SCAN relaxation, 2 runs (15 atoms): 32 s (144 k-points, 7 steps) and 33 s (256 k-points, 4 steps) on 16 vCPUs (Intel Xeon).", "r²SCAN single point with band energies (15 atoms, 243 k-points, bands at 100 k-points): 13 s on 16 vCPUs (AMD EPYC).", "r²SCAN single point with density of states (15 atoms, 98 k-points, 784-point k-mesh for the density of states): 32 s on 16 vCPUs (Intel Xeon).", "r²SCAN+SOC single point with density of states (15 atoms, 98 k-points, 784-point k-mesh for the density of states): 1.9 min on 16 vCPUs (Intel Xeon).", "Together these used 2.1 vCPU-hours."]}}